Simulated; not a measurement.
{"formula": "Ta2Pd9Te", "space_group": "P4/mmm", "property": "Bader charges", "method": {"name": "r²SCAN, with Bader's analysis of the density", "program": "our DFT code", "known_error": "In our tests on over 100 crystals, our DFT code's and VASP's mean charges of an element differed by 0.01 e in the median, and by about 0.3 e at most, in perchlorates, where our DFT code's match a calculation with all the electrons."}, "notes": ["Sites are numbered by element in the order of the structure's list, and are given only where an element's atoms differ by 0.05 e or more.", "A Bader charge is not an oxidation state: in a salt it's usually smaller, and in an alloy it also counts how the atoms share the space.", "Our own script averages the atoms' charges, and gives any maximum of the density on a bond between two like atoms of a non-metal or metalloid to those atoms.", "Electrons between the atoms, as in an electride, count as an atom's unless the density has a maximum there.", "The values leave out spin–orbit coupling."], "structure": {"cell": {"a": 3.954, "c": 12.237}, "sites": [["Ta", "2g", 0, 0, 0.3326], ["Pd", "1c", 0.5, 0.5, 0], ["Pd", "2e", 0, 0.5, 0.5], ["Pd", "2h", 0.5, 0.5, 0.3444], ["Pd", "4i", 0, 0.5, 0.1877], ["Te", "1a", 0, 0, 0]], "relaxed_in": "r²SCAN", "starting_structure": "a calculated one from the Alexandria database"}, "values": {"mean_charges_e": {"Ta": 1.63, "Pd": -0.36, "Te": -0.01}, "charges_of_unlike_sites_e": {"Pd1": -0.15, "Pd2": -0.48, "Pd3": -0.45, "Pd4": -0.31}, "mean_basin_volumes_Å3": {"Ta": 12.9, "Pd": 16.0, "Te": 21.5}}, "ground_state": {"method": "r²SCAN", "program": "our DFT code", "energy_above_hull_meV_per_atom": 47, "magnetic_order": "none"}, "run_times": {"this_property": ["Our DFT code, r²SCAN single point with Bader charges (12 atoms, 486 k-points): 36 s on 4 vCPUs (AMD EPYC)."]}}